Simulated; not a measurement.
{"formula": "BaCa14Y", "space_group": "Amm2", "property": "relaxed structure and formation energy", "method": {"name": "r²SCAN", "program": "dft", "known_error": "On alloys and other crystals with few anions or none in our tests, it missed measured formation enthalpies by 0.05 eV per atom and volumes by 1.5% on average. Its competing phases and elements may have used any of our builds. Put on one zero, their energies agreed within 0.13 meV per atom in nine of ten, but about one magnetic run in fifty ended in another state."}, "notes": ["A learned potential took the relaxation's first steps, and DFT finished it. No distortion of lower symmetry was looked for, except any that an order of spins or orbitals brings, so the crystal may be unstable against one.", "The hull is built from a list of measured and predicted phases of these elements, in the same method. Most of those were relaxed by a learned potential and then loosely by DFT, which in a few left the potential's cell as it was.", "In our tests the cohesive energies of 22 transition metals missed by 0.4 eV per atom on average, and a compound carries its elements' errors in proportion.", "The states at the Fermi level are averaged over about 0.1 eV.", "A label such as Ca1 counts that element's sites, in the structure's order.", "Our list of phases has no other structure of this formula, so none was compared.", "r²SCAN can give a metal moments that are too large, or that the real one lacks, and can choose the wrong order."], "caution": "Some of these results are doubtful; see the notes after them.", "structure": {"cell": {"a": 12.915, "b": 7.893, "c": 13.656}, "sites": [["Ba", "2a", 0, 0, 0], ["Ca", "2b", 0.5, 0, 0.1684], ["Ca", "2b", 0.5, 0, 0.6669], ["Ca", "4c", 0.2437, 0, 0.3352], ["Ca", "4c", 0.2538, 0, 0.8323], ["Ca", "4d", 0, 0.2487, 0.7499], ["Ca", "4e", 0.5, 0.2475, 0.4164], ["Ca", "8f", 0.2503, 0.2452, 0.5834], ["Y", "2a", 0, 0, 0.5003]], "relaxed_in": "r²SCAN", "before_relaxation": {"source": "a calculated one from the Alexandria database", "space_group": "Amm2", "cell": {"a": 12.815, "b": 7.798, "c": 13.522}, "sites": [["Ba", "2a", 0, 0, 0], ["Ca", "2b", 0.5, 0, 0.1678], ["Ca", "2b", 0.5, 0, 0.667], ["Ca", "4c", 0.2451, 0, 0.3353], ["Ca", "4c", 0.2542, 0, 0.8323], ["Ca", "4d", 0, 0.2486, 0.7501], ["Ca", "4e", 0.5, 0.2486, 0.4167], ["Ca", "8f", 0.2505, 0.2447, 0.5839], ["Y", "2a", 0, 0, 0.5004]]}}, "values": {"formation_energy_eV_per_atom": 0.036, "energy_above_hull_meV_per_atom": 36, "cohesive_energy_eV_per_atom": 2.17, "band_gap_eV": 0.0, "states_at_fermi_level_per_eV_per_atom": 0.69, "unenhanced_sommerfeld_coefficient_mJ_per_K2_per_mol_of_atoms": 1.62, "density_g_per_cm3": 1.88, "volume_Å3_per_atom": 43.5, "magnetic_order": "ferromagnetic", "kind_of_order_is_decided_in_this_method": false, "net_moment_μB_per_formula_unit": 0.8, "dimensions_of_bonding": 3, "is_polar": true, "nearest_neighbours_Å": {"Ca–Ca": 3.87, "Ca–Y": 3.87, "Ba–Ca": 3.94}, "neighbours": {"Ba": "10 Ca at 3.94 to 4.00 Å and 2 Y at 3.95 Å [anticuboctahedron]", "Ca1 and Ca6": "12 Ca at 3.91 to 4.02 Å [anticuboctahedron]", "Ca2": "12 Ca at 3.90 to 3.95 Å [anticuboctahedron]", "Ca3": "1 Y at 3.87 Å and 11 Ca at 3.90 to 4.02 Å [cuboctahedron]", "Ca4": "11 Ca at 3.90 to 3.98 Å and 1 Ba at 4.00 Å [cuboctahedron]", "Ca5": "8 Ca at 3.90 to 3.98 Å, 2 Y at 3.93 and 3.95 Å and 2 Ba at 3.94 and 3.95 Å [anticuboctahedron]", "Ca7": "10 Ca at 3.87 to 4.02 Å, 1 Y at 3.94 Å and 1 Ba at 3.97 Å [cuboctahedron]", "Y": "10 Ca at 3.87 to 3.95 Å and 2 Ba at 3.95 Å [anticuboctahedron]"}, "lowest_mixture_of_other_formulas": [{"formula": "Ca", "share_of_atoms": 0.875}, {"formula": "Ba", "share_of_atoms": 0.062}, {"formula": "Y", "share_of_atoms": 0.062}], "energy_above_that_mixture_meV_per_atom": 36}, "notes_on_the_results": {"notes": ["The formation energy is relative to bcc Ba, fcc Ca and hcp Y (ferromagnetic in r²SCAN, unlike the real metal; the moments lower that metal by about 40 meV per Y atom).", "The magnetic order is undecided, since the runs disagree on how the lowest states rank.", "In its magnetic order, a distortion shifts atoms by up to 0.02 Å, which is averaged out in the structure that is given."]}, "run_times": {"relaxation_and_ground_state": ["The learned potential PET-MAD, first guess at the structure, which DFT may not use (16 atoms): 11 s on 4 vCPUs (AMD EPYC).", "r²SCAN single point, 3 runs (16 atoms): from 36 s (75 k-points, light settings) to 3.5 min (18 k-points, spin-polarised) on 4 vCPUs (AMD EPYC), summing to 4.8 min.", "r²SCAN single point, 17 runs (spin-polarised, light settings): from 51 s (16 atoms, 75 k-points) to 4.9 min (64 atoms, 25 k-points) on 16 vCPUs, summing to 37 min.", "r²SCAN relaxation, 10 runs: from 33 s (16 atoms, 75 k-points, 5 steps) to 16 min (64 atoms, 25 k-points, spin-polarised, 4 steps) on 16 vCPUs (AMD EPYC), summing to 65 min.", "r²SCAN relaxation (64 atoms, 60 k-points, spin-polarised, 4 steps): 42 min on 32 vCPUs (Intel Xeon).", "r²SCAN relaxation, 4 runs (spin-polarised): from 36 min (32 atoms, 32 k-points, 6 steps) to 3.6 h (64 atoms, 25 k-points, 7 steps) on 32 vCPUs (AMD EPYC), summing to 7.2 h.", "r²SCAN relaxation, out of memory (64 atoms, 60 k-points, spin-polarised): 6 s on 32 vCPUs (AMD EPYC).", "r²SCAN single point, 2 runs (spin-polarised): 56 min (32 atoms, 168 k-points) and 3.3 h (64 atoms, 60 k-points) on 32 vCPUs.", "r²SCAN single point with band energies (64 atoms, 60 k-points, bands at 40 k-points, spin-polarised): 23 min on 16 vCPUs (AMD EPYC).", "Together these used 423 vCPU-hours."]}}